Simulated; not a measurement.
{"formula": "MgTi2O5", "space_group": "C2/c", "property": "relaxed structure and formation energy", "method": {"name": "r²SCAN", "program": "dft", "known_error": "On oxides and halides in our tests, it missed measured formation enthalpies by 0.07 eV per atom and volumes by 1% on average. Its competing phases and elements may have used one too. Put on one zero, their energies agreed within 0.13 meV per atom in nine of ten, but about one magnetic run in fifty ended in another state."}, "notes": ["A learned potential took the relaxation's first steps, and DFT finished it. No distortion of lower symmetry was looked for, except any that an order of spins or orbitals brings, so the crystal may be unstable against one.", "The hull is built from a list of measured and predicted phases of these elements, in the same method. Most of those were relaxed by a learned potential and then loosely by DFT, which in a few left the potential's cell as it was.", "In our tests the cohesive energies of 22 transition metals missed by 0.4 eV per atom on average, and a compound carries its elements' errors in proportion.", "A label such as O1 counts that element's sites, in the structure's order.", "The formation energy is relative to hcp Mg, ω-Ti (lower in r²SCAN than its usual form) and O₂ molecules.", "In a wide-gap oxide of Ti, V, Nb, Ta, Mo or W, the gap in r²SCAN is typically 0 to 15% below the measured edge of absorption, by our tests."], "structure": {"cell": {"a": 10.004, "b": 5.124, "c": 7, "beta": 110.33}, "sites": [["Mg", "4a", 0, 0, 0], ["Ti", "8f", 0.1343, 0.4843, 0.2216], ["O", "4e", 0, 0.2171, 0.25], ["O", "8f", 0.0864, 0.3518, 0.9458], ["O", "8f", 0.1942, 0.173, 0.6638]], "relaxed_in": "r²SCAN", "before_relaxation": {"source": "a calculated one from the Open Quantum Materials Database", "space_group": "C2/c", "cell": {"a": 10.042, "b": 5.105, "c": 7, "beta": 110.48}, "sites": [["Mg", "4a", 0, 0, 0], ["Ti", "8f", 0.1337, 0.4856, 0.2232], ["O", "4e", 0, 0.2136, 0.25], ["O", "8f", 0.086, 0.3483, 0.9456], ["O", "8f", 0.1923, 0.1713, 0.6602]]}}, "values": {"formation_energy_eV_per_atom": -3.252, "energy_above_hull_meV_per_atom": 23, "cohesive_energy_eV_per_atom": 6.41, "band_gap_eV": 3.16, "gap_is_direct": false, "least_direct_gap_eV": 3.29, "density_g_per_cm3": 3.95, "volume_Å3_per_atom": 10.51, "magnetic_order": "none", "dimensions_of_bonding": 3, "is_polar": false, "nearest_neighbours_Å": {"Ti–O": 1.81, "Mg–O": 2.07}, "neighbours": {"Mg": "6 O (2 at 2.07, 2 at 2.08 and 2 at 2.09 Å) [MgO₆ octahedron, angles 79 to 101°]", "Ti": "6 O (5 at 1.81 to 1.98 and 1 at 2.27 Å) [TiO₆ octahedron, uneven bonds, angles 75 to 107°]", "O1": "2 Ti at 1.98 Å and 2 Mg at 2.07 Å", "O2": "3 Ti (1 at 1.94, 1 at 1.98 and 1 at 2.27 Å) and 1 Mg at 2.09 Å", "O3": "2 Ti at 1.81 and 1.94 Å and 1 Mg at 2.08 Å"}, "shortest_distances_of_other_pairs_Å": {"Ti–Ti": 2.85, "Mg–Ti": 2.99, "Mg–Mg": 3.5}, "lowest_mixture_of_other_formulas": [{"formula": "MgTiO3", "space_group": "R-3", "share_of_atoms": 0.625, "formation_energy_eV_per_atom": -3.241, "structure_is_from": "the Materials Project"}, {"formula": "TiO2", "space_group": "I4_1/amd", "share_of_atoms": 0.375, "formation_energy_eV_per_atom": -3.326, "structure_is_from": "the Materials Project"}], "energy_above_that_mixture_meV_per_atom": 21}, "measured": ["Measured on MgTi2O5 (alloy, Cmcm): band gap 3.4 eV.", "Measured on MgTi2O5 (Cmcm): band gap 3.6 eV (298 K).", "Measured on MgTi2O5 (pseudobrookite, Cmcm): band gap 3.4 eV.", "Measured on MgTi2O5 (Cmcm): density 3.58 g/cm³.", "Measured on MgTi2O5 (Cmcm): density 3.66 g/cm³.", "Measured on MgTi2O5 (Cmcm): formation enthalpy -2509.3 kJ/mol (298 K, solution calorimetry).", "Measured on MgTi2O5 (Cmcm): formation enthalpy -2509 kJ/mol (298 K, NIST-JANAF thermochemical tables).", "Measured on MgTi2O5 (Cmcm): volume 11.37 Å³/atom (diffraction)."], "notes_on_the_results": {"notes": ["Through its 6 O, Mg shares edges with 4 Ti, and corners with 2 Mg (Mg–O–Mg 115°) and 6 Ti. Through its 6 O, Ti shares a face with 1 Ti, edges with 2 Mg and 1 Ti, and corners with 3 Mg and 4 Ti (Ti–O–Ti 127 to 129°).", "The crystal lies 23 meV per atom above another structure of this formula, one from the Materials Project in space group Cmcm. That structure has a formation energy of −3.275 eV per atom and 11.4 Å³ per atom, and is listed with 16 atoms in its primitive cell. On its own mesh of k-points, that structure's gap is 3.3 eV in r²SCAN.", "The TiO₂ in the mixture lies 14 meV per atom below its usual form, which is in space group P4_2/mnm (COD 9001681).", "No moments survive from a start with parallel spins.", "The band gap is indirect, from a point near k = (0.89, 0, −0.6) to the zone-boundary point k = (0.5, 0.5, −0.5). The least direct gap lies at the zone-boundary point k = (0.5, 0.5, −0.5). Here k is in the reciprocal axes of the conventional cell."]}, "run_times": {"relaxation_and_ground_state": ["The learned potential PET-MAD, first guess at the structure, which DFT may not use (16 atoms): 14 s on 4 vCPUs (AMD EPYC).", "r²SCAN single point (16 atoms, 72 k-points, spin-polarised): 15 s on 4 vCPUs (AMD EPYC).", "r²SCAN single point (16 atoms, 240 k-points): 9 s on 16 vCPUs (AMD EPYC).", "r²SCAN relaxation (16 atoms, 72 k-points, 5 steps): 7 s on 16 vCPUs (AMD EPYC).", "r²SCAN single point with band energies (16 atoms, 72 k-points, bands at 115 k-points): 12 s on 16 vCPUs (AMD EPYC).", "r²SCAN single point with band energies, 2 runs (16 atoms, 72 k-points): 10 s (bands at 11 k-points) and 11 s (bands at 34 k-points) on 4 vCPUs (AMD EPYC).", "Together these used 11 vCPU-minutes."]}}